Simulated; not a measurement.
{"formula": "Cs2KTlAs2", "space_group": "Ibam", "property": "orbital make-up of the electronic states", "method": {"name": "r²SCAN+rVV10, with Löwdin's projections of the states", "program": "our DFT code", "known_error": "In our tests on 61 crystals, our DFT code and VASP agreed within 0.05 eV on a centre and 1 point on a share nine times in ten, but another choice of orbitals often changes a share by 10 to 60% of itself, and typically moves a centre by 0.1 eV, or by 0.3 for an early metal's d and 0.7 for a metal's p."}, "notes": ["Our DFT code projects the states on free atoms' orbitals, made orthogonal by Löwdin's method, and our own script averages over energy, so counts and shares are approximate.", "A shell's centre is the mean energy of the middle 80% of its filled states, over all its element's atoms, and its marks are the means around their 10% and 90% points. Its count includes its share of the bonds, so a formally empty shell has one too.", "Energies are from the valence-band top, and states are counted down to −17 eV. A shell may have gaps between its marks, so its centre is a mean and needn't be a level. Weight in a distant band can pull a mark far out, and the centre too.", "The shares of the highest filled and the lowest empty state are means over any states that are degenerate with them. Those within 0.3 eV can differ, since a flatter band nearby can outweigh that state.", "The empty d shell of Cs isn't projected on, so the other atoms' shares take in part of that weight.", "These states are calculated without spin–orbit coupling, which would split Cs 5p and Tl 6p.", "The remaining notes are on the crystal's structure and ground state.", "Without spin–orbit coupling, a narrow gap in r²SCAN+rVV10 of a compound of Sb, Te, Hg or Tl can be too wide as well as too narrow."], "caution": "Some of these results are doubtful; see the notes after them.", "structure": {"cell": {"a": 7.551, "b": 16.132, "c": 7.224}, "sites": [["Cs", "8j", 0.2489, 0.3261, 0], ["K", "4a", 0, 0, 0.25], ["Tl", "4b", 0.5, 0, 0.25], ["As", "8j", 0.1993, 0.5956, 0]], "relaxed_in": "r²SCAN+rVV10", "starting_structure": "a calculated one from the Open Quantum Materials Database"}, "values": {"filled_shells": {"Cs 5p": {"electrons_per_atom": 5.9, "centre_eV": -9.55, "lower_mark_eV": -10.0, "upper_mark_eV": -9.0}, "K 3p": {"electrons_per_atom": 6.0, "centre_eV": -14.51, "lower_mark_eV": -14.7, "upper_mark_eV": -14.4}, "Tl 6s": {"electrons_per_atom": 1.3, "centre_eV": -5.95, "lower_mark_eV": -10.4, "upper_mark_eV": -5.1}, "Tl 6p": {"electrons_per_atom": 1.8, "centre_eV": null, "lower_mark_eV": null, "upper_mark_eV": -1.0}, "As 4s": {"electrons_per_atom": 1.7, "centre_eV": -9.34, "lower_mark_eV": -11.3, "upper_mark_eV": -6.6}, "As 4p": {"electrons_per_atom": 4.2, "centre_eV": -0.99, "lower_mark_eV": -3.7, "upper_mark_eV": -0.2}}, "shares_within_0.3_eV_of_the_valence_band_top_percent": {"As 4p": 91, "Tl 6p": 1, "the rest": 8}, "shares_within_0.3_eV_of_the_conduction_band_bottom_percent": {"As 4p": 30, "As 4s": 15, "Tl 6s": 7, "the rest": 47}, "shares_of_the_highest_filled_state_percent": {"As 4p": 93, "the rest": 7}, "shares_of_the_lowest_empty_state_percent": {"As 4s": 20, "As 4p": 18, "Tl 6s": 4, "the rest": 57}}, "ground_state": {"method": "r²SCAN+rVV10", "program": "our DFT code", "energy_above_hull_meV_per_atom": 0, "magnetic_order": "none"}, "notes_on_the_results": {"notes": ["Part of Tl 6p lies far down, among the s bands, which pull its lower mark down to −10.2 eV, and can pull its centre too, which comes out at −3.75 eV, so neither is given as a value.", "The highest energy at which Cs 5p holds most of the states is −9.03 eV, with no empty range between that and the next filled states. The highest energy at which K 3p holds most of the states is −14.28 eV, and the next band begins 2.45 eV above that.", "The rest of the states lies in shells that aren't named, such as most elements' outer s, or in no orbital, as between the atoms. At the conduction-band bottom it is so large that the named shells are a poor description. Most metals' empty p shells aren't projected on, so their neighbours' counts and shares take in part of that weight."]}, "run_times": {"this_property": ["Our DFT code, r²SCAN+rVV10 single point with density of states (12 atoms, 5×5×5 k-mesh, 9×9×9 k-mesh for the density of states): 70 s on 16 vCPUs (Intel Xeon)."]}}